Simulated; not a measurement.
{"formula": "CdCl6", "space_group": "P-1", "property": "relaxed structure and formation energy", "method": {"name": "r²SCAN+rVV10", "program": "dft", "known_error": "On crystals of molecules or chains in our tests, it missed measured formation enthalpies by 0.07 eV per atom and volumes by 3% on average. Its competing phases and elements may have used any of our builds. Put on one zero, their energies agreed within 0.13 meV per atom in nine of ten, but about one magnetic run in fifty ended in another state."}, "notes": ["The hull is built from a list of measured and predicted phases of these elements, in the same method. Most of those were relaxed by a learned potential and then loosely by DFT, which in a few left the potential's cell as it was.", "A label such as Cl1 counts that element's sites, in the structure's order.", "The formation energy is relative to hcp Cd and Cl₂ molecules.", "Our list of phases has no other structure of this formula, so none was compared.", "The gap of a halide in r²SCAN+rVV10 is typically 25 to 35% too narrow, by our tests."], "structure": {"cell": {"a": 3.737, "b": 7.474, "c": 7.104, "alpha": 112.8, "beta": 92.37, "gamma": 96.59}, "sites": [["Cd", "1a", 0, 0, 0], ["Cl", "2i", 0.1049, 0.4327, 0.7428], ["Cl", "2i", 0.168, 0.8261, 0.2762], ["Cl", "2i", 0.4406, 0.8001, 0.76]], "relaxed_in": "r²SCAN+rVV10", "before_relaxation": {"source": "a calculated one from the Open Quantum Materials Database", "space_group": "P-1", "cell": {"a": 3.937, "b": 7.16, "c": 7.168, "alpha": 115.62, "beta": 97.65, "gamma": 93.14}, "sites": [["Cd", "1a", 0, 0, 0], ["Cl", "2i", 0.1087, 0.4157, 0.7446], ["Cl", "2i", 0.18, 0.8483, 0.2876], ["Cl", "2i", 0.4302, 0.7684, 0.7698]]}}, "values": {"formation_energy_eV_per_atom": -0.677, "energy_above_hull_meV_per_atom": 54, "cohesive_energy_eV_per_atom": 1.99, "band_gap_eV": 2.67, "gap_is_direct": false, "least_direct_gap_eV": 2.71, "density_g_per_cm3": 2.98, "volume_Å3_per_atom": 25.85, "magnetic_order": "none", "dimensions_of_bonding": 1, "is_polar": false, "nearest_neighbours_Å": {"Cl–Cl": 2.03, "Cd–Cl": 2.55}, "neighbours": {"Cd": "6 Cl (2 at 2.55, 2 at 2.58 and 2 at 2.83 Å) [CdCl₆ octahedron, uneven bonds, angles 70 to 110°]", "Cl1": "1 Cl at 2.03 Å", "Cl2": "1 Cl at 2.03 Å and 1 Cd at 2.83 Å (Cl–Cl–Cd 122°)", "Cl3": "2 Cd at 2.55 and 2.58 Å (93° apart)"}, "shortest_distances_of_other_pairs_Å": {"Cd–Cd": 3.74}, "lowest_mixture_of_other_formulas": [{"formula": "Cl2", "space_group": "Cmce", "share_of_atoms": 0.571, "formation_energy_eV_per_atom": -0.207, "structure_is_from": "the Materials Project"}, {"formula": "CdCl2", "space_group": "R-3m", "share_of_atoms": 0.429, "formation_energy_eV_per_atom": -1.429, "structure_is_from": "the Materials Project"}], "energy_above_that_mixture_meV_per_atom": 54}, "notes_on_the_results": {"notes": ["DFT reaches this structure both by itself and after a learned potential has taken the relaxation's first steps. No distortion of lower symmetry was looked for, except any that an order of spins or orbitals brings, so the crystal may be unstable against one.", "Through its 6 Cl, Cd shares edges with 2 Cd.", "The strongest bonds, judged by their lengths, form chains, and the shortest contact between those is Cl–Cl at 2.84 Å.", "No moments survive from a start with parallel spins.", "The band gap is indirect, from a point near k = (0.17, 0.27, −0.2) to the zone-boundary point k = (0.5, 0, −0.5). The least direct gap lies at the zone-boundary point k = (0.5, 0, −0.5). Here k is in the reciprocal axes of the conventional cell."]}, "run_times": {"relaxation_and_ground_state": ["The learned potential PET-MAD, first guess at the structure, which DFT may not use (7 atoms): 11 s on 4 vCPUs (Intel Xeon).", "r²SCAN+rVV10 single point, 2 runs (7 atoms, 54 k-points, spin-polarised): 12 to 13 s each on 4 vCPUs (Intel Xeon).", "r²SCAN+rVV10 relaxation, 5 runs (7 atoms): from 3 s (48 k-points, 2 steps) to 13 s (240 k-points, 2 steps) on 16 vCPUs (Intel Xeon), summing to 36 s.", "r²SCAN+rVV10 single point with band energies (7 atoms, 54 k-points, bands at 200 k-points): 5 s on 16 vCPUs (Intel Xeon).", "r²SCAN+rVV10 single point with band energies (7 atoms, 54 k-points, bands at 53 k-points): 21 s on 4 vCPUs (Intel Xeon).", "Together these used 15 vCPU-minutes."]}}